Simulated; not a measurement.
{"formula": "CsMgSb", "space_group": "P4/nmm", "property": "effective masses", "method": {"name": "r²SCAN+rVV10 without spin–orbit coupling or phonons, as the bare bands' conductivity masses, averaged over each edge's carriers at 300 K", "program": "The DFT code and BoltzTraP2 26.3.1", "known_error": "In our tests against HSE06 with spin–orbit coupling, r²SCAN's mean masses were 8% off for the electrons of 12 semiconductors and 13% off for the holes of nine, which were mostly too light."}, "notes": ["A carrier's mass is the harmonic mean over directions.", "The distance to the next band is the least at one k-point, among the states within 0.1 eV of the edge.", "Spin–orbit coupling on its heavy atoms can change the masses markedly.", "Spin–orbit coupling splits a degenerate valence top, and can make the holes' density-of-states mass lighter.", "The remaining notes are on the crystal's structure and ground state.", "Without spin–orbit coupling, a narrow gap in r²SCAN+rVV10 of a compound of Sb, Te, Hg or Tl can be too wide as well as too narrow.", "With spin–orbit coupling a gap in r²SCAN+rVV10 is usually too narrow, so it needn't be nearer the real one than the gap without."], "structure": {"origin_choice": 2, "cell": {"a": 4.909, "c": 8.886}, "sites": [["Cs", "2c", 0.25, 0.25, 0.3595], ["Mg", "2a", 0.75, 0.25, 0], ["Sb", "2c", 0.25, 0.25, 0.8207]], "relaxed_in": "r²SCAN+rVV10", "starting_structure": "a calculated one, made by putting other elements into a structure from the Materials Project or the Crystallography Open Database and relaxing it with the learned potential PET-OMat"}, "values": {"electron_mass_mₑ": 0.33, "electron_masses_by_direction_mₑ": {"in the ab plane": 0.25, "along c": 1.1}, "electron_density_of_states_mass_mₑ": 0.39, "effective_density_of_conduction_states_at_300_K_per_cm3": 6.2e+18, "conduction_bottom_at": "Γ", "distance_to_the_next_conduction_band_eV": 0.68, "hole_mass_mₑ": 0.62, "hole_masses_by_direction_mₑ": {"in the ab plane": 0.44, "along c": 3.2}, "hole_density_of_states_mass_mₑ": 1.6, "effective_density_of_valence_states_at_300_K_per_cm3": 5.2e+19, "valence_top_at": "Z", "distance_to_the_next_valence_band_eV": 0.0}, "ground_state": {"method": "r²SCAN+rVV10", "program": "dft", "energy_above_hull_meV_per_atom": 0, "magnetic_order": "none"}, "notes_on_the_results": {"notes": ["Two bands meet at the valence top, to within 5 meV."]}, "run_times": {"this_property": ["r²SCAN+rVV10 single point with band energies, 2 runs (6 atoms, 75 k-points): 5 s (bands at 1 k-point) and 7 s (bands at 40 k-points) on 4 vCPUs.", "r²SCAN+rVV10 single point with band energies, 5 runs (6 atoms, 75 k-points): from 5 s (bands at 137 k-points) to 16 s (bands at 320 k-points) on 16 vCPUs, summing to 45 s.", "BoltzTraP2, band interpolation and Boltzmann transport (6 atoms, 3 bands, 649 irreducible k-points): 16 s on 4 vCPUs (Intel Xeon).", "Together these used 14 vCPU-minutes."]}}